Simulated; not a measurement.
{"formula": "CsCu2I3", "space_group": "Cmcm", "property": "the gap and the moments in a hybrid functional", "method": {"name": "a hybrid functional, starting from the crystal as relaxed in r²SCAN+rVV10", "program": "dft", "settings": {"hybrid": "r2SCANh"}, "run_in": "r²SCANh", "as_run": ["The DFT code calculated the crystal as relaxed in r²SCAN+rVV10, with no atom moved, in r²SCANh, which has 10% exact exchange at every range, with the rest of exchange and correlation from r²SCAN."], "in_general": "Bands and any moments are made self-consistent in the hybrid from the ground state's magnetic order, with atoms held and without spin–orbit coupling. The less a crystal screens, the more exact exchange it needs. In our tests against 125 nonmagnetic solids' measured gaps, HSE06 was mostly nearer where PBE0 gave under 5 eV, which averaged 0.5 too wide. PBE0 was nearer above. Beyond 6.5 eV both fell short. The DFT code gives the levels and the moments, and our own scripts find the band edges among them.", "caveats": ["Spin–orbit coupling, which is left out, may narrow this gap. In our tests on 207 iodides, pooled over methods from PBE and r²SCAN to hybrids and G₀W₀, it took 0.2 eV off the gap in the median, and up to 0.5."]}, "notes": ["The DFT code calculated the crystal as relaxed in r²SCAN+rVV10, with no atom moved, in r²SCANh, which has 10% exact exchange at every range, with the rest of exchange and correlation from r²SCAN."], "structure": {"cell": {"a": 10.077, "b": 13.066, "c": 6.178}, "sites": [["Cs", "4c", 0, 0.1625, 0.25], ["Cu", "8e", 0.3709, 0, 0], ["I", "4c", 0, 0.63, 0.25], ["I", "8g", 0.2219, 0.8846, 0.25]], "relaxed_in": "r²SCAN+rVV10", "starting_structure": "a measured one from the Crystallography Open Database"}, "values": {"band_gap_by_r²SCANh_in_eV": 3.15}, "notes_on_the_results": {"notes": ["Band gap (r²SCANh): 3.15 eV, direct, at Γ. Spin–orbit coupling, which is left out, may narrow this gap. In our tests on 207 iodides, pooled over methods from PBE and r²SCAN to hybrids and G₀W₀, it took 0.2 eV off the gap in the median, and up to 0.5. r²SCAN+rVV10's own gap is 2.35 eV, and direct."]}, "run_times": {"this_calculation": ["r²SCANh single point with band energies (12 atoms, 36 k-points, bands at 2 k-points): 35 s on 16 vCPUs (AMD EPYC)."]}}